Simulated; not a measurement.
{"formula": "Cu6MgOF11", "space_group": "P1", "property": "magnetic ground state among collinear orders", "method": {"name": "r²SCAN", "program": "dft", "known_error": "On oxides and halides that come out as metals without a U in our tests, it told rightly whether a magnet has a net moment or is an antiferromagnet in 25 of 44, and gave moments to 32 of 38 that have no magnetic order. Its competing phases and elements may have used any of our builds. Put on one zero, their energies agreed within 0.13 meV per atom in nine of ten, but about one magnetic run in fifty ended in another state."}, "notes": ["The moments are spins alone, and a site's is that within a sphere whose radius is about 0.4 of its atom's shortest bond.", "A label such as Cu1 counts that element's sites, in the structure's order.", "r²SCAN binds monovalent Cu in oxides too weakly against divalent Cu and the metal, by about 0.1 eV for each Cu atom in our test against measurement. So it makes Cu₂O unstable against CuO and Cu, though the real one is stable.", "Without a U, r²SCAN can turn an insulating oxide or halide with moments into a metal.", "r²SCAN can give a metal moments that are too large, or that the real one lacks, and can choose the wrong order."], "caution": "Some of these results are doubtful; see the notes after them.", "structure": {"cell": {"a": 5.503, "b": 5.801, "c": 7.263, "alpha": 93.15, "beta": 91.7, "gamma": 90.9}, "sites": [["Cu", "1a", 0, 0, 0], ["Cu", "1a", 0.0073, 0.6486, 0.6943], ["Cu", "1a", 0.4892, 0.8983, 0.3224], ["Cu", "1a", 0.504, 0.4881, 0.0067], ["Cu", "1a", 0.5544, -0.0257, 0.8135], ["Cu", "1a", 0.9709, 0.3408, 0.3333], ["Mg", "1a", 0.4969, 0.4798, 0.5195], ["O", "1a", 0.8719, 0.9236, 0.7672], ["F", "1a", 0.1285, 0.0628, 0.2476], ["F", "1a", 0.1652, 0.3814, 0.5668], ["F", "1a", 0.2275, 0.6519, 0.9128], ["F", "1a", 0.3874, 0.5714, 0.2608], ["F", "1a", 0.2963, 0.1464, 0.9132], ["F", "1a", 0.3994, 0.8109, 0.5776], ["F", "1a", 0.6123, 0.1877, 0.4221], ["F", "1a", 0.6646, 0.8938, 0.0915], ["F", "1a", 0.6365, 0.4447, 0.7629], ["F", "1a", 0.802, 0.3618, 0.1003], ["F", "1a", 0.8161, 0.6158, 0.4494]], "relaxed_in": "r²SCAN", "starting_structure": "a calculated one from the Materials Project"}, "values": {"magnetic_order": "ferromagnetic", "kind_of_order_is_decided_in_this_method": false, "net_moment_μB_per_formula_unit": 5.0, "magnetisation_T": 0.25, "site_moments_μB": {"Cu1": 0.66, "Cu2": 0.65, "Cu3": 0.6, "Cu4": 0.65, "Cu5": 0.57, "Cu6": 0.62, "O": 0.37, "F1": 0.07, "F2": 0.05, "F3": 0.09, "F4": 0.07, "F5": 0.07, "F6": 0.06, "F7": 0.04, "F8": 0.1, "F9": 0.05, "F10": 0.09, "F11": 0.07}, "spin_polarisation_at_fermi_level_percent": -100, "whole_band_gap_of_the_insulating_spin_eV": 3.24, "list_of_orders": [{"order": "parallel spins", "energy_meV_per_magnetic_atom": 0}, {"order": "spins opposed in none of the Cu1–Cu5 pairs at 2.76 Å, none of the Cu1–Cu6 pairs at 3.05 Å, all of the Cu2–Cu6 pairs at 3.09 Å, all of the Cu3–Cu4 pairs at 3.22 Å, none of the Cu1–Cu5 pairs at 3.38 Å, all of the Cu2–Cu4 pairs at 3.66 Å, none of the Cu1–Cu3 pairs at 3.77 Å and none of the Cu3–Cu6 pairs at 3.87 Å", "energy_meV_per_magnetic_atom": 0.6}, {"order": "spins opposed in none of the Cu1–Cu5 pairs at 2.76 Å, none of the Cu1–Cu6 pairs at 3.05 Å, all of the Cu2–Cu6 pairs at 3.09 Å, none of the Cu3–Cu4 pairs at 3.22 Å, none of the Cu1–Cu5 pairs at 3.38 Å, none of the Cu2–Cu4 pairs at 3.66 Å, none of the Cu1–Cu3 pairs at 3.77 Å and none of the Cu3–Cu6 pairs at 3.87 Å", "energy_meV_per_magnetic_atom": 2.3}, {"order": "spins opposed in all of the Cu1–Cu5 pairs at 2.76 Å, all of the Cu1–Cu6 pairs at 3.05 Å, none of the Cu2–Cu6 pairs at 3.09 Å, none of the Cu3–Cu4 pairs at 3.22 Å, all of the Cu1–Cu5 pairs at 3.38 Å, none of the Cu2–Cu4 pairs at 3.66 Å, all of the Cu1–Cu3 pairs at 3.77 Å and none of the Cu3–Cu6 pairs at 3.87 Å", "energy_meV_per_magnetic_atom": 11.7}]}, "ground_state": {"method": "r²SCAN", "program": "dft", "energy_above_hull_meV_per_atom": 93}, "notes_on_the_results": {"notes": ["By their coarse meshes of k-points, the list's energies can be several meV off.", "The polarisation is averaged over about 0.1 eV, and is negative since it favours the minority spin.", "The crystal's relaxation moved far from the starting structure.", "Another structure of this formula, one from the Materials Project in space group P1 too but with its atoms arranged differently, lies 22 meV per atom below the crystal.", "The magnetic order is undecided, since the lowest states are too close to rank with confidence. One of them has opposed spins and no net moment, and the values are for another.", "This is the lowest state found from 52 collinear starts. The list's distances and energies, per Cu, are from rougher runs with fewer k-points, on the structure relaxed from parallel spins. With the two compared states relaxed and with the full k-points, the best other state lies within 0.1 meV per Cu of it. The list leaves out further states, from +2.8 up.", "The ground state's Fermi level lies about 0.1 eV above a gap of about 0.8 eV, with 1 electron between them for every 19 atoms. It is a half-metal, with its gap in the majority spin."]}}